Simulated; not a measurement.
{"series": "A free film of polar orthorhombic (Pca2₁) HfO2 with (011) faces, 8 layers of cations thick, in a 1×2 cell, at its crystal's own lattice, with n × (F⁻ added on the polarisation's positive face and O replaced by F on its negative one) in the cell", "what_changes": "the number n", "about": "These values are gathered from the members' own records, and the series may have further members that aren't given here. A pair of members is compared in the methods that have both. The methods disagree on it if two put it in opposite orders, each by more than any stated margin, and it's otherwise too close to tell if one is within that margin. Signs are counted likewise. A percentage is null where the mean size is within the margin. Agreement between methods doesn't show that they're right.", "quantities": [{"quantity": "the film's energy over the compound's usual crystal, against free HF and H2O at 0 K, in meV per cation", "methods_and_checks": ["Single points, in VASP unless another code is named, on r²SCAN+rVV10 structures that the learned potential PET-MAD searched, at 0 K with static nuclei. One-shot HSE06 is HSE06's energy and levels on r²SCAN+rVV10's orbitals, without self-consistency. It hasn't been checked against measurements. A search with twice the effort, from another seed, found a lower form, by over 0.02 J/m², in 3 of 34 films with an ending or moved ions that keep their phase. The largest gain was 0.09 J/m², or 8% of their mean surface energy. The records give the forms so found, but a film with no such start may have missed as much."], "members": [{"member": "n = 1", "note": "Its faces have over 11 μC/cm² of uncancelled charge. The bare film that its change counts from is only metastable, 0.36 J/m² over one that has left the phase, in r²SCAN+rVV10.", "r²SCAN+rVV10": 522.9, "r²SCAN": 461.1, "PBEsol": 430.7, "LDA": 483.8, "one-shot HSE06": 426.9}, {"member": "n = 3", "note": "A film that we count as having left this phase is 0.07 J/m² lower in r²SCAN+rVV10. Its faces have over 11 μC/cm² of uncancelled charge. The bare film that its change counts from is only metastable, 0.36 J/m² over one that has left the phase, in r²SCAN+rVV10.", "r²SCAN+rVV10": 338.5, "r²SCAN": 290.4, "PBEsol": 274.7, "LDA": 303.8, "one-shot HSE06": 279.3}], "agreement": {"margin": 3.0, "all methods": {"on_each_member's_sign": {"agree": 2, "disagree": 0}, "on_each_pair's_order": {"agree": 1, "disagree": 0}}, "r²SCAN against r²SCAN+rVV10": {"on_each_member's_sign": {"agree": 2, "disagree": 0}, "on_each_pair's_order": {"agree": 1, "disagree": 0}, "mean_difference": -54.9, "mean_absolute_difference_as_percent_of_the_mean_size": 12.8, "mean_absolute_difference_in_changes_between_members_as_percent_of_their_mean_size": 7.4}, "PBEsol against r²SCAN+rVV10": {"on_each_member's_sign": {"agree": 2, "disagree": 0}, "on_each_pair's_order": {"agree": 1, "disagree": 0}, "mean_difference": -78.0, "mean_absolute_difference_as_percent_of_the_mean_size": 18.1, "mean_absolute_difference_in_changes_between_members_as_percent_of_their_mean_size": 15.4}, "LDA against r²SCAN+rVV10": {"on_each_member's_sign": {"agree": 2, "disagree": 0}, "on_each_pair's_order": {"agree": 1, "disagree": 0}, "mean_difference": -36.9, "mean_absolute_difference_as_percent_of_the_mean_size": 8.6, "mean_absolute_difference_in_changes_between_members_as_percent_of_their_mean_size": 2.4}, "one-shot HSE06 against r²SCAN+rVV10": {"on_each_member's_sign": {"agree": 2, "disagree": 0}, "on_each_pair's_order": {"agree": 1, "disagree": 0}, "mean_difference": -77.6, "mean_absolute_difference_as_percent_of_the_mean_size": 18.0, "mean_absolute_difference_in_changes_between_members_as_percent_of_their_mean_size": 20.0}}}, {"quantity": "the film's gap, in eV", "methods_and_checks": ["Single points, in VASP unless another code is named, on r²SCAN+rVV10 structures that the learned potential PET-MAD searched, at 0 K with static nuclei. One-shot HSE06 is HSE06's energy and levels on r²SCAN+rVV10's orbitals, without self-consistency. The crystals' ionisation energies in HSE06, one-shot or self-consistent, against 9 from photoemission on oxides and GaN: 7% off on average (our mark is 10%), and 3 are too large in size; the changes between them are 71% off (mark 50%), and 24 of 27 go the right way. This missed our marks. A search with twice the effort, from another seed, found a lower form, by over 0.02 J/m², in 3 of 34 films with an ending or moved ions that keep their phase. The largest gain was 0.09 J/m², or 8% of their mean surface energy. The records give the forms so found, but a film with no such start may have missed as much. One-shot gaps are wider than self-consistent ones by 10% in TiO2, 32% in CeO2, and within 5% of them in our other compounds that had both."], "members": [{"member": "n = 1", "note": "Its faces have over 11 μC/cm² of uncancelled charge. The bare film that its change counts from is only metastable, 0.36 J/m² over one that has left the phase, in r²SCAN+rVV10.", "r²SCAN+rVV10": 3.96, "one-shot HSE06": 5.16}, {"member": "n = 3", "note": "A film that we count as having left this phase is 0.07 J/m² lower in r²SCAN+rVV10. Its faces have over 11 μC/cm² of uncancelled charge. The bare film that its change counts from is only metastable, 0.36 J/m² over one that has left the phase, in r²SCAN+rVV10.", "r²SCAN+rVV10": 4.21, "one-shot HSE06": 5.32}], "agreement": {"margin": 0.05, "one-shot HSE06 against r²SCAN+rVV10": {"on_each_member's_sign": {"agree": 2, "disagree": 0}, "on_each_pair's_order": {"agree": 1, "disagree": 0}, "mean_difference": 1.16, "mean_absolute_difference_as_percent_of_the_mean_size": 28.3, "mean_absolute_difference_in_changes_between_members_as_percent_of_their_mean_size": 36.0}}}, {"quantity": "the energy of the change from the bare film, against free HF and H2O at 0 K, in eV for each pair of charges", "methods_and_checks": ["Single points, in VASP unless another code is named, on r²SCAN+rVV10 structures that the learned potential PET-MAD searched, at 0 K with static nuclei. One-shot HSE06 is HSE06's energy and levels on r²SCAN+rVV10's orbitals, without self-consistency. It hasn't been checked against measurements. A search with twice the effort, from another seed, found a lower form, by over 0.02 J/m², in 3 of 34 films with an ending or moved ions that keep their phase. The largest gain was 0.09 J/m², or 8% of their mean surface energy. The records give the forms so found, but a film with no such start may have missed as much."], "members": [{"member": "n = 1", "note": "Its faces have over 11 μC/cm² of uncancelled charge. The bare film that its change counts from is only metastable, 0.36 J/m² over one that has left the phase, in r²SCAN+rVV10.", "r²SCAN+rVV10": -4.69, "r²SCAN": -4.725, "PBEsol": -4.391, "LDA": -4.427, "one-shot HSE06": -4.687}, {"member": "n = 3", "note": "A film that we count as having left this phase is 0.07 J/m² lower in r²SCAN+rVV10. Its faces have over 11 μC/cm² of uncancelled charge. The bare film that its change counts from is only metastable, 0.36 J/m² over one that has left the phase, in r²SCAN+rVV10.", "r²SCAN+rVV10": -3.53, "r²SCAN": -3.396, "PBEsol": -3.129, "LDA": -3.396, "one-shot HSE06": -3.137}], "agreement": {"margin": 0.03, "all methods": {"on_each_member's_sign": {"agree": 2, "disagree": 0}, "on_each_pair's_order": {"agree": 1, "disagree": 0}}, "r²SCAN against r²SCAN+rVV10": {"on_each_member's_sign": {"agree": 2, "disagree": 0}, "on_each_pair's_order": {"agree": 1, "disagree": 0}, "mean_difference": 0.0495, "mean_absolute_difference_as_percent_of_the_mean_size": 2.1, "mean_absolute_difference_in_changes_between_members_as_percent_of_their_mean_size": 14.6}, "PBEsol against r²SCAN+rVV10": {"on_each_member's_sign": {"agree": 2, "disagree": 0}, "on_each_pair's_order": {"agree": 1, "disagree": 0}, "mean_difference": 0.35, "mean_absolute_difference_as_percent_of_the_mean_size": 8.5, "mean_absolute_difference_in_changes_between_members_as_percent_of_their_mean_size": 8.8}, "LDA against r²SCAN+rVV10": {"on_each_member's_sign": {"agree": 2, "disagree": 0}, "on_each_pair's_order": {"agree": 1, "disagree": 0}, "mean_difference": 0.199, "mean_absolute_difference_as_percent_of_the_mean_size": 4.8, "mean_absolute_difference_in_changes_between_members_as_percent_of_their_mean_size": 11.1}, "one-shot HSE06 against r²SCAN+rVV10": {"on_each_member's_sign": {"agree": 2, "disagree": 0}, "on_each_pair's_order": {"agree": 1, "disagree": 0}, "mean_difference": 0.198, "mean_absolute_difference_as_percent_of_the_mean_size": 4.8, "mean_absolute_difference_in_changes_between_members_as_percent_of_their_mean_size": 33.6}}}, {"quantity": "the vacuum's level beside the polarisation's negative face, over that beside its positive one, in eV", "methods_and_checks": ["Single points, in VASP unless another code is named, on r²SCAN+rVV10 structures that the learned potential PET-MAD searched, at 0 K with static nuclei. One-shot HSE06 is HSE06's energy and levels on r²SCAN+rVV10's orbitals, without self-consistency. It hasn't been checked against measurements. A search with twice the effort, from another seed, found a lower form, by over 0.02 J/m², in 3 of 34 films with an ending or moved ions that keep their phase. The largest gain was 0.09 J/m², or 8% of their mean surface energy. The records give the forms so found, but a film with no such start may have missed as much."], "members": [{"member": "n = 1", "note": "Its faces have over 11 μC/cm² of uncancelled charge. The bare film that its change counts from is only metastable, 0.36 J/m² over one that has left the phase, in r²SCAN+rVV10.", "r²SCAN+rVV10": 0.39, "r²SCAN": 0.39, "PBEsol": 0.36, "LDA": 0.37}, {"member": "n = 3", "note": "A film that we count as having left this phase is 0.07 J/m² lower in r²SCAN+rVV10. Its faces have over 11 μC/cm² of uncancelled charge. The bare film that its change counts from is only metastable, 0.36 J/m² over one that has left the phase, in r²SCAN+rVV10.", "r²SCAN+rVV10": -0.61, "r²SCAN": -0.61, "PBEsol": -0.54, "LDA": -0.53}], "agreement": {"margin": 0.05, "all methods": {"on_each_member's_sign": {"agree": 2, "disagree": 0}, "on_each_pair's_order": {"agree": 1, "disagree": 0}}, "r²SCAN against r²SCAN+rVV10": {"on_each_member's_sign": {"agree": 2, "disagree": 0}, "on_each_pair's_order": {"agree": 1, "disagree": 0}, "mean_difference": 0.0, "mean_absolute_difference_as_percent_of_the_mean_size": 0.0, "mean_absolute_difference_in_changes_between_members_as_percent_of_their_mean_size": 0.0}, "PBEsol against r²SCAN+rVV10": {"on_each_member's_sign": {"agree": 2, "disagree": 0}, "on_each_pair's_order": {"agree": 1, "disagree": 0}, "mean_difference": 0.02, "mean_absolute_difference_as_percent_of_the_mean_size": 10.0, "mean_absolute_difference_in_changes_between_members_as_percent_of_their_mean_size": 10.0}, "LDA against r²SCAN+rVV10": {"on_each_member's_sign": {"agree": 2, "disagree": 0}, "on_each_pair's_order": {"agree": 1, "disagree": 0}, "mean_difference": 0.03, "mean_absolute_difference_as_percent_of_the_mean_size": 10.0, "mean_absolute_difference_in_changes_between_members_as_percent_of_their_mean_size": 10.0}}}, {"quantity": "the polar shift in the film's middle, as a percentage of the crystal's", "methods_and_checks": ["Single points, in VASP unless another code is named, on r²SCAN+rVV10 structures that the learned potential PET-MAD searched, at 0 K with static nuclei. One-shot HSE06 is HSE06's energy and levels on r²SCAN+rVV10's orbitals, without self-consistency. It hasn't been checked against measurements. A search with twice the effort, from another seed, found a lower form, by over 0.02 J/m², in 3 of 34 films with an ending or moved ions that keep their phase. The largest gain was 0.09 J/m², or 8% of their mean surface energy. The records give the forms so found, but a film with no such start may have missed as much."], "members": [{"member": "n = 1", "note": "Its faces have over 11 μC/cm² of uncancelled charge. The bare film that its change counts from is only metastable, 0.36 J/m² over one that has left the phase, in r²SCAN+rVV10.", "r²SCAN+rVV10": 66.0}, {"member": "n = 3", "note": "A film that we count as having left this phase is 0.07 J/m² lower in r²SCAN+rVV10. Its faces have over 11 μC/cm² of uncancelled charge. The bare film that its change counts from is only metastable, 0.36 J/m² over one that has left the phase, in r²SCAN+rVV10.", "r²SCAN+rVV10": 137.0}]}]}